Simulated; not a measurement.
{"defect": "interstitial Na", "place": "4.8 Å into the 4H-SiC from interface 2, the C face, (000-1), of 4H-SiC under SiO₂", "stack": "SiO₂ on the polar faces of 4H-SiC", "series": ["interstitial Na in a stack of SiO₂ on the polar faces of 4H-SiC, by its depth at interface 2, the C face, (000-1), of 4H-SiC under SiO₂"], "model": "The clean cell has 282 atoms and is 11.1 × 11.1 Å in the plane. It repeats 15 Å of 4H-SiC and 11 Å of amorphous SiO₂, with no vacuum. In the plane the 4H-SiC has r²SCAN's lattice constant (a = 3.078 Å). The film is one small, fully bonded network of about 2.2 g/cm³, which stands in for the glass. Interface 1 has 11 Si–O bonds to the film, with one C adatom on three Si. Interface 2 has eight C–Si and three C–O bonds to the film. The cell is one of 48 networks that were annealed by switching bonds under a model of springs, with eight H atoms on chosen sorts of site. The learned potential PET-MAD relaxed the lowest, and r²SCAN chose among eight for a low energy, a clean gap, a small field in the channel and a usual density. The cell was aged until 47 anneals and pushes with PET-MAD proposed nothing that r²SCAN put 0.01 eV lower. r²SCAN then relaxed its atoms and its period. A real interface has many local structures, and this is only one.", "method": "Plane-wave PAW DFT in our DFT code, with waves that fade out about a cutoff of 510 eV and end at 561, the one k-point (¼, ¼, ¼) and 0.01 eV of Gaussian smearing. The meta-GGA r²SCAN and the screened hybrid HSE06 each relaxed all the atoms, at a fixed lattice. The learned potential PET-MAD, which knows no charge, relaxed 64 starts near this site and proposed 18 forms. Rough neutral single points, and then the relaxed states' orbitals, suggested which charges could be stable with the Fermi level between about -0.3 and 3.4 eV on HSE06's scale below. No charge past ±4 was tried, nor past ±2 in a cell that differs from the clean one only by an O atom or an added H. r²SCAN relaxed the likeliest forms, and some that were built by rule, with the charge +1 or 0. In each charge that it held, it also relaxed any new form among the lowest two that another learned potential found from those forms and 32 or more distortions. That search had two rounds, whose starts and forms are counted together, repeats included. The second had more and other distortions, and handed up to twice as many forms to r²SCAN. HSE06 relaxed the lowest of them and further starts, with the charge +1. Each charge's lowest state was then solved again, in every functional, with a free spin and a search for lower electronic states. A charge counts only if it stays at the defect. Its periodic images are removed by this study's own solution of Komsa and Pasquarello's model, with a Gaussian charge and a fitted dipole between layers of calculated permittivity, lined up at the far atoms. As a check, HSE06 relaxed each state again in a cell of twice the area, without that search. A layer's band edges are calculated apart, in the same functional on a k-mesh, and lined up by the potential at its inner atoms. They are the bulk material's, and lack a thin layer's confinement, though a monolayer's are those of the lone sheet. A crystal's have r²SCAN's shift from spin–orbit coupling, which nothing else has, and a glass's lie in the tails of its bands. No energy has vibrations or temperature.", "known_errors": "Against 10 measured levels of dangling bonds at Si and SiC under SiO₂, HSE06 was 0.58 eV off on average (28% of the gap). That failed our check, as it did no better between like cases than predicting no change. On Si its +1/0 levels were on average 0.31 eV too low (28%), and its 0/−1 levels 0.13 eV too high (12%). On SiC those of a C adatom over a second-layer C, which may not be the measured centre, were 2.01 eV too high (62%). On the hollow site, which was tried afterwards, its +1/0 level was 0.43 eV too low (13%), and its 0/−1 level 0.92 eV too high (28%). Against 46 measured levels of main-group defects in bulk crystals, placed in the middle of such stacks' channels, HSE06 gave a value for 43, and was 0.13 eV off on average (7% of the gap). That missed our marks, but beat predicting no change between like cases. Against 24 measured levels of transition metals placed likewise, HSE06 was 0.18 eV off on average (13% of the gap). That passed our check. Against 9 measured levels in insulators, which are less surely assigned, HSE06 gave a value for 7, and was 0.54 eV off on average (8% of the insulator's calculated gap), mostly too low. That missed our marks, but beat predicting no change between like cases. Against 36 measured valence offsets at insulators, HSE06 was 0.73 eV off on average (36% of their size), mostly too low. That missed our marks, but beat predicting no change between like cases. HSE06's isotropic hyperfine couplings were a median of 22% from 9 measured ones. That missed our marks, but beat predicting no change between like cases. This stack's HSE06 barrier for holes from 4H-SiC into amorphous SiO₂, at its (0001) face, is 0.64 eV (23%) under the median of 4 laboratories' measurements, which span 1.1 eV. This stack's HSE06 barrier for electrons from the valence edge of 4H-SiC into amorphous SiO₂, at its (0001) face, is 0.72 eV (12%) under one laboratory's measurement. A 4×4 k-mesh moved r²SCAN's formation energies of seven defects by up to 0.03 eV (about 1%) in a stack on Si that is 12 Å wide, and a Si vacancy's by 0.18 eV (about 5%) in one of 11 Å. The search for forms had one round unless the method says two, and it can miss a lower one, above all in a glass. After one round, a harder search put some charge over 0.1 eV lower in r²SCAN in 18 of 70 random defects, by 0.55 eV on average (19% of those formation energies) and up to 1.3. After two, a third round did so in 8 of 50 others, by 0.47 eV on average (23% of those formation energies) and up to 1.0. A state with fewer than two unpaired electrons had our DFT code's light search for lower electronic states, and its standard one lowered none of 180 such states. In 139 defects, VASP's r²SCAN levels on the same structures differed by 0.02 eV on average (0.8% of the first layer's HSE06 gap).", "notes": ["Other charges were tried only in r²SCAN, which gave none that HSE06 took up. This cell can't show a shallow level."], "conventions": "Edges, levels and orbitals count from each functional's own valence edge of 4H-SiC, where that layer comes nearest to the defect. A formation energy has the Fermi level there, and exchanges atoms with bcc Na. A solid element has its r²SCAN structure, a dense k-mesh, and no spin unless it's Cr, Mn, Fe, Co or Ni. A hybrid's energy for a metal is a doubtful zero, as the program often warned there of an unstable state, and its search lowered Co and Ni by 0.1 to 0.3 eV an atom. Atoms keep their numbers in the clean stack. The near atoms' places count from the defect's centre, with z across the layers. Each is at its periodic image nearest that, so a bond may cross the cell's edge. An IAO charge is an atom's charge in our DFT code's intrinsic atomic orbitals.", "band_edges_eV": {"HSE06": {"4H-SiC": {"valence": 0.0, "conduction": 3.13}, "amorphous SiO₂": {"valence": -2.42, "conduction": 5.05}}, "HISS": {"4H-SiC": {"valence": 0.0, "conduction": 3.67}, "amorphous SiO₂": {"valence": -2.74, "conduction": 5.8}}, "TASK": {"4H-SiC": {"valence": 0.0, "conduction": 2.96}, "amorphous SiO₂": {"valence": -2.19, "conduction": 6.31}}, "r²SCAN": {"4H-SiC": {"valence": 0.0, "conduction": 2.6}, "amorphous SiO₂": {"valence": -1.99, "conduction": 4.38}}, "G₀W₀ from HSE06, in the bulk crystal, on HSE06's scale, with no like correction to the defect's levels": {"known_error": "G₀W₀'s edges aren't shown to be better than the hybrids'. It has no vertex terms or vibrations, its gap of Si is 1.41 eV, or 26% over the 1.12 measured at room temperature, and a start from r²SCAN made seven crystals' gaps 6 to 15% narrower.", "4H-SiC": {"valence": -0.68, "conduction": 3.01}}}, "lowest held charges as the Fermi level rises through the gap of 4H-SiC": {"HSE06": ["+1"], "HISS": ["+1"], "TASK": ["+1"], "r²SCAN": ["+1"]}, "charge_states": [{"charge": "+1", "formation_energy_eV": {"HSE06": 4.11, "HISS": 3.88, "r²SCAN": 4.4}, "in_HSE06": {"net_spin_moment_mu_B": 0, "atoms": [{"atom": "Na283", "bonds_angstrom": {"C72": 2.079, "C64": 2.08, "C69": 2.088, "Si54": 2.184, "Si49": 2.184, "Si57": 2.188, "C42": 2.363, "C41": 2.368, "C44": 2.396, "Si86": 2.473, "Si89": 2.479, "Si87": 2.483}, "iao_charge": 0.81}], "new_bonds_angstrom": {"C41–Na283": 2.37, "C42–Na283": 2.36, "C44–Na283": 2.4, "Si49–Na283": 2.18, "Si54–Na283": 2.18, "Si57–Na283": 2.19, "C64–Na283": 2.08, "C69–Na283": 2.09, "C72–Na283": 2.08, "Si86–Na283": 2.47, "Si87–Na283": 2.48, "Si89–Na283": 2.48}, "largest_move_of_a_host_atom_angstrom": {"within 5 Å": 0.19, "beyond": 0.07}, "included_correction_for_periodic_images_eV": 0.09, "near_atoms_angstrom": {"Na283": [0.0, 0.0, 0.0], "C72": [1.32, -1.28, 0.97], "C64": [0.44, 1.77, 0.99], "C69": [-1.77, -0.51, 0.99], "Si54": [-1.87, -0.53, -0.99], "Si49": [0.46, 1.89, -0.99], "Si57": [1.39, -1.34, -1.03], "C42": [-1.29, 1.25, -1.54], "C41": [-0.44, -1.72, -1.56], "C44": [1.72, 0.53, -1.59], "Si86": [-0.45, -1.79, 1.65], "Si89": [1.76, 0.5, 1.67], "Si87": [-1.32, 1.28, 1.67], "Si60": [3.41, 0.96, -0.88], "Si47": [-2.57, 2.48, -0.92], "Si53": [-0.87, -3.45, -0.95], "C75": [3.43, 0.97, 1.01]}}, "change of HSE06's formation energy in a cell of twice the area, eV": 0.0, "higher_forms_without_the_electronic_search": {"r²SCAN": [{"eV_higher": 0.04, "net_spin_moment_mu_B": 0, "new_bonds_angstrom": {"C35–Na283": 2.44, "C36–Na283": 2.37, "C41–Na283": 2.36, "Si51–Na283": 2.18, "Si53–Na283": 2.19, "Si54–Na283": 2.19, "C66–Na283": 2.08, "C68–Na283": 2.08, "C69–Na283": 2.09, "Si80–Na283": 2.49, "Si81–Na283": 2.48, "Si86–Na283": 2.47}}]}}], "charges_tried_and_not_held": {"r²SCAN": {"0": "an electron lay in the stack's own empty states, wholly or in part"}}, "agreement_of_the_functionals": {"formation_energies_of_one_sign": "1 of 1"}, "run_times": ["r²SCAN relaxation in our DFT code (282 atoms): 48 s on 16 vCPUs (AMD EPYC).", "search of the defect's forms with the learned potential PET-MAD, 2 runs (283 atoms): 382 to 487 s each on 16 vCPUs (AMD EPYC).", "r²SCAN single point with a search for lower states in our DFT code (282 atoms): 100 s on 16 vCPUs (AMD EPYC).", "r²SCAN rough single points on the proposed forms in our DFT code, 4 runs (283 atoms): 25 to 140 s each on 16 vCPUs (AMD EPYC 9755, Intel Xeon 6975P-C).", "r²SCAN relaxation in our DFT code, 4 runs (283 atoms): 10 to 19 s each on one H100.", "relaxations with a learned potential, and not DFT, 2 runs (283 atoms): 8 to 16 s each on one shared H100.", "r²SCAN single point with a search for lower states in our DFT code (283 atoms): 12 s on one H100.", "HSE06 relaxation in our DFT code (282 atoms): 221 s on 16 vCPUs (AMD EPYC).", "HSE06 single point with a search for lower states in our DFT code (282 atoms): 29 s on one H200.", "HSE06 relaxation in our DFT code, 2 runs (283 to 565 atoms): 14 to 32 s each on one H100.", "HSE06 single point with a search for lower states in our DFT code (283 atoms): 32 s on one H100.", "HISS single point with a search for lower states in our DFT code (283 atoms): 59 s on one H100.", "HISS single point with a search for lower states in our DFT code (282 atoms): 53 s on one H200.", "TASK single point with a search for lower states in our DFT code (283 atoms): 13 s on one H100.", "TASK single point with a search for lower states in our DFT code (282 atoms): 84 s on 16 vCPUs (AMD EPYC).", "HSE06 relaxation in our DFT code (564 atoms): 32 s on one H200."]}